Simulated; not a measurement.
{"formula": "HfNi5Ge", "space_group": "P4/mmm", "property": "optical response and colour of a metal", "method": {"name": "r²SCAN", "program": "dft", "known_error": "In our tests on 21 metals, its reflectance near 633 nm missed the measured one by 4 percentage points in the median, but by 19 to 28 in copper, TiN and AuAl₂, and in an earlier test by 38 in VN."}, "notes": ["The spectrum is that of independent particles, without local fields or spin–orbit coupling. The free electrons' damping isn't calculated, but taken as 0.1 eV. The transitions between bands are smeared by 0.1 eV, and their lifetimes, which would smooth peaks and dips, are left out.", "A reflectance is a flat surface's at normal incidence, and the colour is that of its mirror reflection in daylight. They and ε are means over polarisations. The film is free-standing and has that mean ε, and the sunlight is AM1.5G. The sphere is far smaller than the wavelength, and a value for a range is a mean over photon energy.", "The lowest plasmon is taken as the first energy at which ε₁ rises through zero with an ε₂ under 2, or under 5 if that zero is sharp. The strongest peak of energy loss can lie far higher. Over 8 eV ε₁ often grazes zero, so the plasmon can be many eV wide, and another zero could have counted. Its energy hasn't been tested against measurement."], "values": {"unscreened_plasma_energy_of_free_electrons_eV": 2.71, "least_unscreened_plasma_energy_over_polarisations_eV": 2.6, "polarisation_of_plasmon_and_onset": "none, as they are those of the mean ε", "lowest_plasmon_eV": 16.09, "interband_onset_eV": null, "reflectance_percent": {"450 nm": 58, "550 nm": 62, "633 nm": 63, "650 nm": 63}, "permittivity_at_633_nm": {"ε1": -0.7, "ε2": 35}, "interband_ε2": {"0.5 eV": 15, "0.75 eV": 20, "1 eV": 26, "1.25 eV": 37, "1.5 eV": 47, "2 eV": 33, "3 eV": 15, "5 eV": 11}, "plasmonic_quality_−ε1/ε2_at_633_nm": 0.02, "colour_CIELAB": {"L*": 82, "a*": 0, "b*": 4, "C*": 4}, "sunlight_absorbed_by_an_opaque_piece_percent": 41, "daylight_through_a_10_nm_film_percent": 15, "width_of_hyperbolic_range_eV": 0.0, "absorption_of_a_small_sphere_in_water_um2_per_um3": {"400 to 700 nm": 12, "700 to 1350 nm": 2.4}, "mean_interband_ε2_from_800_to_2500_nm": 30}, "structure": {"cell": {"a": 3.717, "c": 6.508}, "sites": [["Hf", "1a", 0, 0, 0], ["Ni", "1c", 0.5, 0.5, 0], ["Ni", "4i", 0, 0.5, 0.2811], ["Ge", "1d", 0.5, 0.5, 0.5]], "relaxed_in": "r²SCAN", "starting_structure": "a calculated one from the Alexandria database"}, "ground_state": {"method": "r²SCAN", "program": "dft", "energy_above_hull_meV_per_atom": 76, "magnetic_order": "none"}, "notes_on_the_results": {"notes": ["The free electrons' plasma energy is 2.71 eV (2.8 across c and 2.6 along c). The mean ε₁ first rises through zero at 0.38 eV, but with an ε₂ of 22 that is too damped to count as a plasmon. The lowest zero that is sharp, or has little loss, is the plasmon at 16.09 eV.", "Up to 8 eV, the mean ε₂ of the transitions between bands has a local peak of 47 at 1.5 eV. It is already over 1 at 0.3 eV, the lowest energy that is looked at, so no onset is given. A clear window, in which it stays under 1 just above the plasmon, is looked for only where the plasmon lies under 5 eV.", "At 633 nm, by axis, ε is −3.3 + 32i across c and 4.5 + 40i along c.", "The absorption of a small sphere of it in water has no strong, clear peak between 0.5 and 5 eV, but rises to 47 μm² per μm³ by 5 eV. The sphere's plasmon needs ε₁ near −3.5 and a small ε₂.", "From 1.86 eV to 2.09 eV, ε₁ is negative for one polarisation and positive for another, and that is the widest of several such stretches. But to count as hyperbolic it has to be larger in size than ε₂ in both, and no such range is 0.05 eV wide. Within that stretch it comes nearest at 1.99 eV, where ε is −3.5 + 31i across c and 4.4 + 40i along c."]}, "run_times": {"this_property": ["r²SCAN single point with independent-particle optics (7 atoms, 640 k-points, 320-point k-mesh for the optics, 125 bands, k·p interpolation between the k-points): 64 s on 4 vCPUs (AMD EPYC)."]}}